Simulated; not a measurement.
{"step": "CH3CCHC(CH2)O* → CH3CCHCCH2* + O*", "face": "NiSi₂(111)", "about": "Part of a network of reactions for the thermal atomic layer deposition of NiSi2 on itself. The slab was cut from the crystal at rev-vdW-DF2's lattice (a = 5.437 Å), and is 10.9 Å thick, with its lowest 50% of atoms held and Si outermost. In rev-vdW-DF2 it had the lowest surface energy of 18 endings of 9 low-index faces that aren't polar, each in its smallest cell, at chemical potentials midway between those of the film's equilibria with its two neighbouring solids. In rev-vdW-DF2's tests of this slab with Cl, CO and an adatom, a finer k-mesh than the energies' moved an energy of adsorption by up to 0.02 eV (2.5%), a wider cell (where the site was the same) by 0.009 eV (1.1%), and more held layers by 0.01 eV (1.2%), where the percentages are of those energies' mean size.", "method": "Plane-wave PAW DFT in our DFT code. rev-vdW-DF2 made the structures and vibrations, from starts that learned potentials proposed, and r²SCAN+rVV10, optB88-vdW and RPBE are single points on those structures. optB88-vdW is close kin to rev-vdW-DF2, so their agreement shows little, and RPBE has no dispersion, so it binds large fragments too weakly. A star marks what is adsorbed. Each fragment is alone in its cell on a clean face, where a film that grows is crowded and rough. Energies are electronic, with no zero-point energy unless they say so. The slab is Ni36Si72, with its lowest 54 atoms held, in a cell of 1.15 nm² by 27.5 Å, with a dipole correction. Its k-mesh is 2×2 shifted for structures and 3×3 shifted for energies, which are extrapolated from a Gaussian smearing of 0.2 eV. Each energy had a search for lower electronic states. rev-vdW-DF2's also tested for a magnet, and the other methods have spin only where it found one. Wavenumbers are with the slab held still, so by the reduced mass the stretch of a bond to one of its atoms is too low, by up to about half where that atom is much the lighter. Reactants and products are each at their lowest found, and apart, from runs that aren't among those timed here. Atoms count as bonded within 1.22 times the sum of their covalent radii plus 0.1 Å, and hollows of different stacking aren't told apart.", "search": "The learned potential PET-MAD began 18 scans and 40 guesses with the bonds half made, and refined the lowest, which it also tried at 24 other places. Another learned potential climbed from 32 copies of the lowest tops. DFT tried 1 of the lowest paths, and a lower one may exist. Moves between sites and conformers are taken to be faster than the step. One calculator jumped between all these structures, which is the likely cause of any warning on its trajectory's energy.", "known_errors": ["Against 15 barriers of small molecules on Ru, Rh, Ir and NiAl, derived from measurements (three are those of functionals that match molecular beams, one of them RPBE), the mean absolute error was 0.41 eV (46% of the mean size) in rev-vdW-DF2, 0.50 (55%) in r²SCAN+rVV10, 0.35 (39%) in optB88-vdW and 0.16 (18%) in RPBE. On average rev-vdW-DF2 put the 7 from the gas 0.56 eV (77%) too low, the 5 splittings on the surface 0.29 eV (31%) too low and the 3 recombinations 0.28 eV (22%) too high. In rev-vdW-DF2, 29 differences between them of over 0.2 eV (0.87 on average) were 58% off, and 86% had the right sign. So rev-vdW-DF2 missed our pass mark (0.2 eV and 25%, with differences under 50% off and 85% right in sign). RPBE met it. Trends between faces are barely tested. No measured case had a halogen, a precursor or a large ligand, or was on Mo or a silicide.", "A random 162 steps were searched again on PET-MAD alone, about three times as hard and from another seed. In rev-vdW-DF2 its top was over 0.1 eV lower (about 14% of a typical barrier) in 24, and that much higher in 11. Only 10 of the lower ones were converged saddles that lead to the products, and those were at most 0.5 eV lower.", "As a test of the program alone, VASP made r²SCAN+rVV10 single points on the same structures for 1099 steps of smaller fragments without spin. Its barriers differed from our DFT code's by a mean 0.004 eV (0.6% of their mean size), and by at most 0.03."], "outcome": "The top is a saddle that was converged on DFT's forces, with a negative curvature along its mode. DFT relaxations from its two sides gave the structures before and after it. Those could stop at 0.05 eV/Å, so either may be a shelf and no true minimum.", "top_above_the_reactants_eV": {"rev-vdW-DF2": 0.89, "r²SCAN+rVV10": 1.0, "optB88-vdW": 0.82, "RPBE": 0.84, "range": "0.18 eV, 20% of their mean size (0.18 eV without RPBE)"}, "reaction_energy_eV": {"rev-vdW-DF2": 0.13, "r²SCAN+rVV10": 0.24, "optB88-vdW": 0.04, "RPBE": 0.01, "range": "0.23 eV, 219% of their mean size (0.20 eV without RPBE)", "signs": "too near zero to tell"}, "rates": {"about": "By transition-state theory, at kT/h over the highest in free energy of the top and the two sides, with no tunnelling, diffusion or count of equivalent paths. Where two fragments meet, a constant is per site, and is to be multiplied by both coverages. The adsorbate's atoms vibrate harmonically on a rigid slab, with imaginary modes and those under 50 cm⁻¹ raised to that, which understates the entropy of what is loosely bound.", "°C": [200, 300, 400], "forward": {"rev-vdW-DF2_zero_point_change_to_the_top_eV": -0.05, "rev-vdW-DF2_prefactor_over_the_top_at_300_°C_per_s": "1.8e+13", "log10_rate_constant_per_s": {"rev-vdW-DF2": [4.3, 5.9, 7.0], "r²SCAN+rVV10": [3.1, 4.9, 6.2], "optB88-vdW": [5.0, 6.5, 7.6], "RPBE": [4.8, 6.3, 7.4], "range": [1.9, 1.6, 1.4], "range_without_RPBE": [1.9, 1.6, 1.4]}}, "backward": {"rev-vdW-DF2_zero_point_change_to_the_top_eV": -0.01, "rev-vdW-DF2_prefactor_over_the_top_at_300_°C_per_s": "4.2e+12", "log10_rate_constant_per_s": {"rev-vdW-DF2": [4.6, 6.1, 7.1], "r²SCAN+rVV10": [4.7, 6.1, 7.1], "optB88-vdW": [4.4, 5.8, 6.9], "RPBE": [3.9, 5.4, 6.5], "range": [0.8, 0.7, 0.6], "range_without_RPBE": [0.3, 0.3, 0.2]}}}, "in_rev-vdW-DF2": {"apart": {"CH3CCHC(CH2)O*": "C to 1 Si (×2); C to 1 Ni and 1 Si; O to 1 Si", "CH3CCHCCH2*": "C to 1 Si (×2); C to 1 Ni and 1 Si", "O*": "O to 1 Si"}, "along_the_path": {"before": {"eV_against_the_top_on_the_structures_mesh": -0.9, "parting_C4–O5_Å": 1.46, "bonded": "C to 1 Si (×2); C to 1 Ni and 1 Si; O to 1 Si"}, "top": {"eV_against_the_top_on_the_structures_mesh": 0.0, "parting_C4–O5_Å": 2.46, "bonded": "C to 1 Si (×2); C to 1 Ni and 1 Si; O to 1 Si"}, "after": {"eV_against_the_top_on_the_structures_mesh": -0.03, "parting_C4–O5_Å": 2.87, "bonded": "C to 1 Si (×2); C to 1 Ni and 1 Si; O to 1 Si"}}, "at_the_top": {"bonds_to_the_slab_Å": {"C1–Si(s)": [1.95], "C4–Ni(s)": [1.96], "C4–Si(s)": [2.42], "O5–Si(s)": [1.57], "C8–Si(s)": [1.87]}, "own_bonds_Å": {"C1–C4": 1.46, "C4–C6": 1.43, "C6–C8": 1.36, "C8–C9": 1.49}, "bader_charge_e": -2.49, "bader_charges_e": {"C1": -0.56, "C4": -0.18, "O5": -1.35, "C6": 0.02, "C8": -0.66, "C9": 0.02}, "work_function_eV": {"clean": 4.74, "with_it": 4.64}, "d_band_centre_of_the_bonded_atoms_when_clean_eV": -2.67, "largest_move_of_a_slab_atom_Å": 0.24, "wavenumbers_cm-1": "118i 79 109 129 135 158 219 255 384 389 438 478 531 566 683 816 840 936 962 995 1010 1068 1145 1204 1293 1343 1388 1407 1414 1509 2912 2927 2953 2991 3000 3010", "structure_Å": "C1 0.00 0.00 1.75; H2 1.10 0.05 1.66; H3 -0.32 0.41 2.72; C4 -0.59 -1.28 1.35; O5 1.34 -2.74 1.80; C6 -1.49 -1.92 2.26; H7 -1.33 -1.73 3.33; C8 -2.53 -2.67 1.82; C9 -3.54 -3.31 2.72; H10 -4.55 -2.95 2.50; H11 -3.56 -4.40 2.56; H12 -3.32 -3.12 3.78; Si(s) -0.54 0.76 0.04; Ni(s) -0.62 -1.56 -0.59; Si(s) 1.36 -2.72 0.22; Si(s) -2.59 -2.72 -0.05"}}, "run_times": ["a search for a fragment's poses with the learned potential PET-MAD (120 atoms): 1,037 s on 16 vCPUs (AMD EPYC).", "a search for a step's saddles with the learned potential PET-MAD (120 atoms): 1,361 s on 16 vCPUs (AMD EPYC).", "rev-vdW-DF2 search for a saddle and its ends in our DFT code, with the learned potential PET-MAD choosing the steps (120 atoms): 376 s on 16 vCPUs (AMD EPYC).", "rev-vdW-DF2 relaxation of a slab in our DFT code (108 atoms): 33 s on 16 vCPUs (AMD EPYC).", "rev-vdW-DF2 single point on a slab in our DFT code, with a search for lower electronic states, 3 runs (108 to 120 atoms): 26 to 364 s each on 16 vCPUs (AMD EPYC).", "r²SCAN+rVV10 single point on a slab in our DFT code, with a search for lower electronic states, 2 runs (108 to 120 atoms): 128 to 233 s each on 16 vCPUs (AMD EPYC).", "optB88-vdW single point on a slab in our DFT code, with a search for lower electronic states, 2 runs (108 to 120 atoms): 47 to 302 s each on 16 vCPUs (AMD EPYC, Intel Xeon).", "RPBE single point on a slab in our DFT code, with a search for lower electronic states, 2 runs (108 to 120 atoms): 45 to 191 s each on 16 vCPUs (AMD EPYC, Intel Xeon).", "searches for saddles and their ends with a learned potential, and not DFT (120 atoms): 8 s on one shared H100.", "rev-vdW-DF2 force constants of an adsorbate by finite differences in our DFT code, 2 runs (120 atoms): 670 to 885 s each on 16 vCPUs (AMD EPYC, Intel Xeon)."]}